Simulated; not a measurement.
{"formula": "Bi2ZnO5", "space_group": "Pbca", "property": "electric field gradients and quadrupole couplings", "method": {"name": "r²SCAN", "program": "dft", "known_error": "In our tests on 74 crystals, 83 quadrupole couplings of various elements lay typically 10% from the measured ones, and within 25% four times in five, though small ones can be far off."}, "notes": ["The gradients are for atoms at rest. Vzz is the tensor's principal value of largest size. A coupling is the size of eQVzz/h, for the isotope's tabulated quadrupole moment Q (Stone, IAEA, INDC(NDS)-0833, 2021, and for Bi arXiv:2503.19488). A site's number counts its element's sites in the structure's order. The gradients are calculated with harder PAW data than usual, which can change the gradients at elements other than Bi by about a tenth.", "Spin–orbit coupling is left out, which can move the gradients at and beside Bi. In our tests it moved some heavy elements' by next to nothing, and Bi's in Bi₂Se₃ by over half.", "The remaining notes are on the crystal's structure and ground state.", "The gap of an oxide of Zn, Cd, In or tetravalent Sn in r²SCAN is often half the real one."], "caution": "Some of these results are doubtful; see the notes after them.", "values": {"sites": {"Bi1": {"Vzz_1e21_V_per_m2": 11.9, "asymmetry": 0.58, "Vzz_axis": "towards a neighbouring O", "isotope": "209Bi", "quadrupole_coupling_size_MHz": 122, "highest_NQR_line_MHz": 19.7}, "Bi2": {"Vzz_1e21_V_per_m2": -45.8, "asymmetry": 0.33, "Vzz_axis": "at 29° to its shortest bond (to O)", "isotope": "209Bi", "quadrupole_coupling_size_MHz": 467, "highest_NQR_line_MHz": 77.1}, "Zn": {"Vzz_1e21_V_per_m2": -4.98, "asymmetry": 0.57, "isotope": "67Zn", "quadrupole_coupling_size_MHz": 14.7, "highest_NQR_line_MHz": 4.17}, "O1": {"Vzz_1e21_V_per_m2": -9.67, "asymmetry": 0.97, "isotope": "17O", "quadrupole_coupling_size_MHz": 5.98, "highest_NQR_line_MHz": 1.59}, "O2": {"Vzz_1e21_V_per_m2": -12.4, "asymmetry": 0.67, "isotope": "17O", "quadrupole_coupling_size_MHz": 7.7, "highest_NQR_line_MHz": 2.15}, "O3": {"Vzz_1e21_V_per_m2": 11.3, "asymmetry": 0.37, "isotope": "17O", "quadrupole_coupling_size_MHz": 7.0, "highest_NQR_line_MHz": 2.05}, "O4": {"Vzz_1e21_V_per_m2": -3.34, "asymmetry": 0.7, "isotope": "17O", "quadrupole_coupling_size_MHz": 2.07, "highest_NQR_line_MHz": 0.575}, "O5": {"Vzz_1e21_V_per_m2": -11.1, "asymmetry": 0.64, "isotope": "17O", "quadrupole_coupling_size_MHz": 6.89, "highest_NQR_line_MHz": 1.93}}}, "structure": {"cell": {"a": 5.524, "b": 16.031, "c": 10.073}, "sites": [["Bi", "8c", 0.1117, 0.0631, 0.1172], ["Bi", "8c", 0.1135, 0.2503, 0.8639], ["Zn", "8c", 0.0532, 0.1007, 0.6411], ["O", "8c", 0.0267, 0.6767, 0.3091], ["O", "8c", 0.0901, 0.5098, 0.2249], ["O", "8c", 0.1772, 0.6366, 0.9938], ["O", "8c", 0.186, 0.6733, 0.7251], ["O", "8c", 0.184, 0.5524, 0.5163]], "relaxed_in": "r²SCAN", "starting_structure": "a calculated one from the Alexandria database"}, "ground_state": {"method": "r²SCAN", "program": "dft", "energy_above_hull_meV_per_atom": 33, "magnetic_order": "none"}, "notes_on_the_results": {"notes": ["By Löwdin's projections, Bi1's p orbital along the axis of Vzz holds 0.55 electrons, and the two across it 0.56 each on average; Bi2's p orbital along the axis of Vzz holds 0.66 electrons, and the two across it 0.52 each on average. These counts move charge from anions to cations, so they compare only between sites with like neighbours, and to about 0.03 electron. In our tests an imbalance of under 0.2 electron followed the gradient poorly.", "Where the asymmetry is near 1, Vzz's sign and axis say little.", "The remaining notes are on the crystal's structure and ground state.", "The ground state's band edges weren't searched for again with spin–orbit coupling, so its gap with that may be too wide."]}, "run_times": {"this_property": ["r²SCAN single point with electric field gradients (64 atoms, 48 k-points, 800 eV cutoff): 1.7 min on 16 vCPUs (AMD EPYC).", "r²SCAN single point (64 atoms, 48 k-points): 62 s on 16 vCPUs (AMD EPYC).", "Together these used 44 vCPU-minutes."]}}